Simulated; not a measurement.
{"series": "F atoms in place of O in amorphous In–Ga–Zn oxide (In:Ga:Zn = 5:1:3)", "what_changes": "the site, named by the metals about the O that was taken out", "about": "These values are gathered from the members' own records, and the series may have further members that aren't given here. A pair of members is compared in the methods that have both. The methods disagree on it if two put it in opposite orders, each by more than any stated margin, and it's otherwise too close to tell if one is within that margin. Signs are counted likewise. A percentage is null where the mean size is within the margin. Agreement between methods doesn't show that they're right.", "quantities": [{"quantity": "the level (+1/−1) from the conduction edge, in eV", "methods_and_checks": ["Plane-wave PAW DFT in our DFT code, in periodic amorphous cells of about 72 metal atoms that a learned potential quenched and r²SCAN relaxed. r²SCAN found the structures, and the hybrids are single points there. DD-PBE0 has 1/ε∞ of exact exchange, and HISS is a double range-separated hybrid. Each site is an O that was chosen at random, apart from its cell's others. \"HSE06, relaxed\" is no single point, but has each structure converged again in HSE06. At each charge DFT relaxed starting structures about the site. Where a first round of those gave a form of the wanted sort, with an even number of electrons, a learned potential proposed more. The lowest form of that sort was taken, which needn't be the lowest in the cell. Where hops were searched, it then settled, step by step, into any lower minimum that it reaches with its charge kept, either over less than 0.2 eV or, if that minimum is no hop away, by a way no higher than its lowest hop. The film wasn't annealed about it. At +1 it's the ion F⁻ at the chosen O's site, or within 2.5 Å of it. At −1, r²SCAN searched for a form that traps two further electrons on metals, of which one lies within 4.2 Å of that site or of the ion. Where there is none, or the level (+1/−1) lies over the conduction edge, it's a shallow donor as far as this search shows, and any such trap is at most metastable. Its starts had the ion at or beside its site, so that form and level are for an ion that has had no time to diffuse away. Parting into a neutral vacancy and a distant ion is often lower, and is estimated apart, where both were calculated. That adds the vacancy's formation energy to that of the added ion that is its cell's lowest in r²SCAN, with no interaction or barrier. Charge 0 wasn't searched, since all three traps of one electron that we tested gave it to the band in a larger cell. A formation energy has the Fermi level at the same method's conduction edge, counts F from ½F₂ and O from ½O₂ at rest, and has Kumagai and Oba's correction for a charge's images. A level (q/q′) is the Fermi level at which those charges' lowest forms tie. Unless they say otherwise, levels are counted from the same method's conduction edge in the perfect cell, with its atoms at rest, so a positive one is in the band. The valence edge is that cell's highest filled level, and a level under it means that the holes would rather be in the band. Two charges' forms may lie at different places, and what is calculated from both then includes the energy of that move. A site that has no such form, as one that traps nothing, has no value. At 30 sites of ten such defects in three compositions, r²SCAN's search was repeated with up to twice the starts and other random shakes. Of their 55 forms, 51 kept their energy within 0.05 eV. The other four differed by 0.3 to 0.5 eV (20 to 35% of r²SCAN's mean gap), two each way, so a search can miss a lower form. The two that fell were among the five traps beside F or Cl, so the level (+1/−1) may well be too high, there by 0.15 eV. In cells four times as large, relaxed again in r²SCAN at the lower cutoff and with no new search, 55 formation energies moved by 0.13 eV, and 39 levels by 0.12 (root mean squares; both about 9% of that gap). Those of charged added O, of two holes and of two trapped electrons moved by up to 0.5. At the same structures, 16 r²SCAN levels differed in VASP by 0.04 eV, and 47 formation energies by 0.08 (root mean squares; 3 and 6% of that gap). From each method's conduction edge, 27 two-electron levels of added O, and of N, F or Cl in an O's place, lay on average 0.60 eV higher in r²SCAN than in the RPA with G₀W₀'s edge, and 0.42 higher in HSE06 (20 and 14% of G₀W₀'s gap). DD-PBE0's and HISS's differed from the RPA's by 2 and 4% of it (root mean squares). No energy or level of this defect in an amorphous film was compared with a measurement, so those and their trends with composition are unchecked. In crystals, the enthalpies of making ZnF₂ and GaF₃ from their metals' oxides and F₂, with O₂ given off, were compared with measured ones, at 298 K and with r²SCAN's harmonic modes. HSE06's were 2.5% off (0.05 eV for each F; a root mean square), within our bar of 0.2 eV, r²SCAN's and DD-PBE0's 3%, and HISS's 6%. In crystalline In₂O₃ and ZnO, r²SCAN's search found no form that traps further electrons. That agrees with measured films of In₂O₃ and (Mg,Zn)O, in which F is a shallow donor, though most of their F gives no carrier. HSE06's gap of amorphous InGaZnO₄ is 21% under measured ones, and DD-PBE0's and HISS's are 8 to 9% over."], "members": [{"member": "cell 1, site 108 (In2GaZn)", "note": "A form of it settled lower while its hops were searched. One of its forms is shallow in r²SCAN.", "DD-PBE0": 0.6, "HISS": 0.62, "HSE06, relaxed": 0.87}, {"member": "cell 1, site 163 (In2Zn)", "note": "r²SCAN found no trap at it."}, {"member": "cell 2, site 151 (GaZn2)", "note": "A form of it settled lower while its hops were searched. One of its forms is shallow in r²SCAN.", "HSE06": 0.81, "DD-PBE0": 0.49, "HISS": 0.51, "HSE06, relaxed": 0.77}, {"member": "cell 2, site 94 (In3Zn)", "note": "One of its forms is shallow in r²SCAN.", "HSE06": 1.04, "DD-PBE0": 0.73, "HISS": 0.85, "HSE06, relaxed": 1.0}, {"member": "cell 3, site 114 (In3Zn)", "note": "One of its forms is shallow in r²SCAN.", "DD-PBE0": 0.61, "HISS": 0.75, "HSE06, relaxed": 0.85}, {"member": "cell 3, site 164 (In3Ga)", "note": "One of its forms is shallow in r²SCAN.", "HSE06": 0.94, "DD-PBE0": 0.63}, {"member": "cell 4, site 110 (In3Zn)", "note": "Its charges' forms lie 2.3 Å apart. One of its forms is shallow in r²SCAN.", "HSE06": 0.81, "DD-PBE0": 0.48, "HISS": 0.5, "HSE06, relaxed": 0.77}, {"member": "cell 4, site 84 (In2Zn2)", "note": "r²SCAN found no trap at it."}, {"member": "cell 5, site 83 (InGaZn)", "note": "One of its forms is shallow in r²SCAN.", "DD-PBE0": 0.83, "HSE06, relaxed": 1.08}, {"member": "cell 5, site 89 (In2Zn2)", "note": "One of its forms is shallow in r²SCAN.", "HSE06": 1.6, "HISS": 1.42, "HSE06, relaxed": 1.55}, {"member": "cell 6, site 122 (In2Zn2)", "note": "One of its forms is shallow in r²SCAN.", "HSE06": 1.39, "DD-PBE0": 1.08, "HSE06, relaxed": 1.37}, {"member": "cell 6, site 143 (In2Zn2)", "note": "A form of it settled lower while its hops were searched. One of its forms is shallow in r²SCAN.", "DD-PBE0": 0.59, "HSE06, relaxed": 0.82}]}, {"quantity": "the formation energy at charge +1, in eV", "methods_and_checks": ["Plane-wave PAW DFT in our DFT code, in periodic amorphous cells of about 72 metal atoms that a learned potential quenched and r²SCAN relaxed. r²SCAN found the structures, and the hybrids are single points there. DD-PBE0 has 1/ε∞ of exact exchange, and HISS is a double range-separated hybrid. Each site is an O that was chosen at random, apart from its cell's others. \"HSE06, relaxed\" is no single point, but has each structure converged again in HSE06. At each charge DFT relaxed starting structures about the site. Where a first round of those gave a form of the wanted sort, with an even number of electrons, a learned potential proposed more. The lowest form of that sort was taken, which needn't be the lowest in the cell. Where hops were searched, it then settled, step by step, into any lower minimum that it reaches with its charge kept, either over less than 0.2 eV or, if that minimum is no hop away, by a way no higher than its lowest hop. The film wasn't annealed about it. At +1 it's the ion F⁻ at the chosen O's site, or within 2.5 Å of it. At −1, r²SCAN searched for a form that traps two further electrons on metals, of which one lies within 4.2 Å of that site or of the ion. Where there is none, or the level (+1/−1) lies over the conduction edge, it's a shallow donor as far as this search shows, and any such trap is at most metastable. Its starts had the ion at or beside its site, so that form and level are for an ion that has had no time to diffuse away. Parting into a neutral vacancy and a distant ion is often lower, and is estimated apart, where both were calculated. That adds the vacancy's formation energy to that of the added ion that is its cell's lowest in r²SCAN, with no interaction or barrier. Charge 0 wasn't searched, since all three traps of one electron that we tested gave it to the band in a larger cell. A formation energy has the Fermi level at the same method's conduction edge, counts F from ½F₂ and O from ½O₂ at rest, and has Kumagai and Oba's correction for a charge's images. A level (q/q′) is the Fermi level at which those charges' lowest forms tie. Unless they say otherwise, levels are counted from the same method's conduction edge in the perfect cell, with its atoms at rest, so a positive one is in the band. The valence edge is that cell's highest filled level, and a level under it means that the holes would rather be in the band. Two charges' forms may lie at different places, and what is calculated from both then includes the energy of that move. A site that has no such form, as one that traps nothing, has no value. At 30 sites of ten such defects in three compositions, r²SCAN's search was repeated with up to twice the starts and other random shakes. Of their 55 forms, 51 kept their energy within 0.05 eV. The other four differed by 0.3 to 0.5 eV (20 to 35% of r²SCAN's mean gap), two each way, so a search can miss a lower form. The two that fell were among the five traps beside F or Cl, so the level (+1/−1) may well be too high, there by 0.15 eV. In cells four times as large, relaxed again in r²SCAN at the lower cutoff and with no new search, 55 formation energies moved by 0.13 eV, and 39 levels by 0.12 (root mean squares; both about 9% of that gap). Those of charged added O, of two holes and of two trapped electrons moved by up to 0.5. At the same structures, 16 r²SCAN levels differed in VASP by 0.04 eV, and 47 formation energies by 0.08 (root mean squares; 3 and 6% of that gap). From each method's conduction edge, 27 two-electron levels of added O, and of N, F or Cl in an O's place, lay on average 0.60 eV higher in r²SCAN than in the RPA with G₀W₀'s edge, and 0.42 higher in HSE06 (20 and 14% of G₀W₀'s gap). DD-PBE0's and HISS's differed from the RPA's by 2 and 4% of it (root mean squares). No energy or level of this defect in an amorphous film was compared with a measurement, so those and their trends with composition are unchecked. In crystals, the enthalpies of making ZnF₂ and GaF₃ from their metals' oxides and F₂, with O₂ given off, were compared with measured ones, at 298 K and with r²SCAN's harmonic modes. HSE06's were 2.5% off (0.05 eV for each F; a root mean square), within our bar of 0.2 eV, r²SCAN's and DD-PBE0's 3%, and HISS's 6%. In crystalline In₂O₃ and ZnO, r²SCAN's search found no form that traps further electrons. That agrees with measured films of In₂O₃ and (Mg,Zn)O, in which F is a shallow donor, though most of their F gives no carrier. HSE06's gap of amorphous InGaZnO₄ is 21% under measured ones, and DD-PBE0's and HISS's are 8 to 9% over."], "members": [{"member": "cell 1, site 108 (In2GaZn)", "note": "Its own metals are In2Zn. A form of it settled lower while its hops were searched.", "r²SCAN": -1.12, "DD-PBE0": -0.74, "HISS": -0.81, "HSE06, relaxed": -1.0}, {"member": "cell 1, site 163 (In2Zn)", "note": "r²SCAN found no trap for further electrons at it.", "r²SCAN": -1.89, "DD-PBE0": -1.34, "HISS": -1.27, "HSE06, relaxed": -1.6}, {"member": "cell 2, site 151 (GaZn2)", "note": "Its own metals are Zn2. A form of it settled lower while its hops were searched.", "r²SCAN": -1.03, "DD-PBE0": -0.6, "HISS": -0.59}, {"member": "cell 2, site 94 (In3Zn)", "note": "Its own metals are In2. ", "r²SCAN": -1.92, "HSE06": -1.78, "DD-PBE0": -1.47, "HISS": -1.51, "HSE06, relaxed": -1.74}, {"member": "cell 3, site 114 (In3Zn)", "note": "Its own metals are In2Zn.", "HSE06": -1.44, "DD-PBE0": -1.13, "HISS": -1.2, "HSE06, relaxed": -1.4}, {"member": "cell 3, site 164 (In3Ga)", "r²SCAN": -1.52, "HSE06": -1.31, "HISS": -0.94, "HSE06, relaxed": -1.25}, {"member": "cell 4, site 110 (In3Zn)", "note": "Its own metals are In3.", "r²SCAN": -1.31, "HSE06": -1.1, "DD-PBE0": -0.78, "HISS": -0.75}, {"member": "cell 4, site 84 (In2Zn2)", "note": "Its own metals are In2Zn. r²SCAN found no trap for further electrons at it.", "r²SCAN": -2.05, "HSE06": -1.93, "DD-PBE0": -1.62, "HISS": -1.72, "HSE06, relaxed": -1.88}, {"member": "cell 5, site 83 (InGaZn)", "r²SCAN": -1.51, "HSE06": -1.3, "HISS": -0.93, "HSE06, relaxed": -1.25}, {"member": "cell 5, site 89 (In2Zn2)", "r²SCAN": -0.73, "HSE06": -0.64, "DD-PBE0": -0.32, "HISS": -0.36}, {"member": "cell 6, site 122 (In2Zn2)", "note": "Its own metals are In2Zn.", "r²SCAN": -1.36, "HSE06": -1.23, "HISS": -0.96, "HSE06, relaxed": -1.2}, {"member": "cell 6, site 143 (In2Zn2)", "note": "Its own metals are InZn. A form of it settled lower while its hops were searched.", "r²SCAN": -1.42, "HSE06": -1.21, "DD-PBE0": -0.9, "HISS": -0.86, "HSE06, relaxed": -1.17}]}, {"quantity": "the formation energy at charge −1, in eV", "methods_and_checks": ["Plane-wave PAW DFT in our DFT code, in periodic amorphous cells of about 72 metal atoms that a learned potential quenched and r²SCAN relaxed. r²SCAN found the structures, and the hybrids are single points there. DD-PBE0 has 1/ε∞ of exact exchange, and HISS is a double range-separated hybrid. Each site is an O that was chosen at random, apart from its cell's others. \"HSE06, relaxed\" is no single point, but has each structure converged again in HSE06. At each charge DFT relaxed starting structures about the site. Where a first round of those gave a form of the wanted sort, with an even number of electrons, a learned potential proposed more. The lowest form of that sort was taken, which needn't be the lowest in the cell. Where hops were searched, it then settled, step by step, into any lower minimum that it reaches with its charge kept, either over less than 0.2 eV or, if that minimum is no hop away, by a way no higher than its lowest hop. The film wasn't annealed about it. At +1 it's the ion F⁻ at the chosen O's site, or within 2.5 Å of it. At −1, r²SCAN searched for a form that traps two further electrons on metals, of which one lies within 4.2 Å of that site or of the ion. Where there is none, or the level (+1/−1) lies over the conduction edge, it's a shallow donor as far as this search shows, and any such trap is at most metastable. Its starts had the ion at or beside its site, so that form and level are for an ion that has had no time to diffuse away. Parting into a neutral vacancy and a distant ion is often lower, and is estimated apart, where both were calculated. That adds the vacancy's formation energy to that of the added ion that is its cell's lowest in r²SCAN, with no interaction or barrier. Charge 0 wasn't searched, since all three traps of one electron that we tested gave it to the band in a larger cell. A formation energy has the Fermi level at the same method's conduction edge, counts F from ½F₂ and O from ½O₂ at rest, and has Kumagai and Oba's correction for a charge's images. A level (q/q′) is the Fermi level at which those charges' lowest forms tie. Unless they say otherwise, levels are counted from the same method's conduction edge in the perfect cell, with its atoms at rest, so a positive one is in the band. The valence edge is that cell's highest filled level, and a level under it means that the holes would rather be in the band. Two charges' forms may lie at different places, and what is calculated from both then includes the energy of that move. A site that has no such form, as one that traps nothing, has no value. At 30 sites of ten such defects in three compositions, r²SCAN's search was repeated with up to twice the starts and other random shakes. Of their 55 forms, 51 kept their energy within 0.05 eV. The other four differed by 0.3 to 0.5 eV (20 to 35% of r²SCAN's mean gap), two each way, so a search can miss a lower form. The two that fell were among the five traps beside F or Cl, so the level (+1/−1) may well be too high, there by 0.15 eV. In cells four times as large, relaxed again in r²SCAN at the lower cutoff and with no new search, 55 formation energies moved by 0.13 eV, and 39 levels by 0.12 (root mean squares; both about 9% of that gap). Those of charged added O, of two holes and of two trapped electrons moved by up to 0.5. At the same structures, 16 r²SCAN levels differed in VASP by 0.04 eV, and 47 formation energies by 0.08 (root mean squares; 3 and 6% of that gap). From each method's conduction edge, 27 two-electron levels of added O, and of N, F or Cl in an O's place, lay on average 0.60 eV higher in r²SCAN than in the RPA with G₀W₀'s edge, and 0.42 higher in HSE06 (20 and 14% of G₀W₀'s gap). DD-PBE0's and HISS's differed from the RPA's by 2 and 4% of it (root mean squares). No energy or level of this defect in an amorphous film was compared with a measurement, so those and their trends with composition are unchecked. In crystals, the enthalpies of making ZnF₂ and GaF₃ from their metals' oxides and F₂, with O₂ given off, were compared with measured ones, at 298 K and with r²SCAN's harmonic modes. HSE06's were 2.5% off (0.05 eV for each F; a root mean square), within our bar of 0.2 eV, r²SCAN's and DD-PBE0's 3%, and HISS's 6%. In crystalline In₂O₃ and ZnO, r²SCAN's search found no form that traps further electrons. That agrees with measured films of In₂O₃ and (Mg,Zn)O, in which F is a shallow donor, though most of their F gives no carrier. HSE06's gap of amorphous InGaZnO₄ is 21% under measured ones, and DD-PBE0's and HISS's are 8 to 9% over."], "members": [{"member": "cell 1, site 108 (In2GaZn)", "note": "Its own metals are InZn. One of its forms is shallow in r²SCAN.", "HSE06": 0.79, "DD-PBE0": 0.46, "HISS": 0.44, "HSE06, relaxed": 0.75}, {"member": "cell 2, site 151 (GaZn2)", "note": "Its own metals are Zn2. One of its forms is shallow in r²SCAN.", "HSE06": 0.69, "DD-PBE0": 0.37, "HISS": 0.44, "HSE06, relaxed": 0.64}, {"member": "cell 2, site 94 (In3Zn)", "note": "Its own metals are In2Zn. One of its forms is shallow in r²SCAN.", "HSE06": 0.3, "DD-PBE0": 0.0, "HISS": 0.19, "HSE06, relaxed": 0.26}, {"member": "cell 3, site 114 (In3Zn)", "note": "Its own metals are In2. One of its forms is shallow in r²SCAN.", "DD-PBE0": 0.09, "HISS": 0.29, "HSE06, relaxed": 0.29}, {"member": "cell 3, site 164 (In3Ga)", "note": "One of its forms is shallow in r²SCAN.", "DD-PBE0": 0.26, "HISS": 0.49, "HSE06, relaxed": 0.53}, {"member": "cell 4, site 110 (In3Zn)", "note": "Its own metals are In3. One of its forms is shallow in r²SCAN.", "HSE06": 0.51, "DD-PBE0": 0.19, "HISS": 0.25, "HSE06, relaxed": 0.48}, {"member": "cell 5, site 83 (InGaZn)", "note": "One of its forms is shallow in r²SCAN.", "DD-PBE0": 0.68, "HISS": 0.91, "HSE06, relaxed": 0.9}, {"member": "cell 5, site 89 (In2Zn2)", "note": "Its own metals are InZn2. One of its forms is shallow in r²SCAN.", "HSE06": 2.56, "DD-PBE0": 2.24, "HISS": 2.48, "HSE06, relaxed": 2.52}, {"member": "cell 6, site 122 (In2Zn2)", "note": "Its own metals are In2. One of its forms is shallow in r²SCAN.", "HSE06": 1.56, "DD-PBE0": 1.25, "HISS": 1.32, "HSE06, relaxed": 1.53}, {"member": "cell 6, site 143 (In2Zn2)", "note": "One of its forms is shallow in r²SCAN.", "DD-PBE0": 0.28, "HSE06, relaxed": 0.47}]}, {"quantity": "the Fermi level at which the ion at charge +1 would take two electrons and part into a neutral vacancy and a distant ion, from the conduction edge, in eV", "methods_and_checks": ["Plane-wave PAW DFT in our DFT code, in periodic amorphous cells of about 72 metal atoms that a learned potential quenched and r²SCAN relaxed. r²SCAN found the structures, and the hybrids are single points there. DD-PBE0 has 1/ε∞ of exact exchange, and HISS is a double range-separated hybrid. Each site is an O that was chosen at random, apart from its cell's others. \"HSE06, relaxed\" is no single point, but has each structure converged again in HSE06. At each charge DFT relaxed starting structures about the site. Where a first round of those gave a form of the wanted sort, with an even number of electrons, a learned potential proposed more. The lowest form of that sort was taken, which needn't be the lowest in the cell. Where hops were searched, it then settled, step by step, into any lower minimum that it reaches with its charge kept, either over less than 0.2 eV or, if that minimum is no hop away, by a way no higher than its lowest hop. The film wasn't annealed about it. At +1 it's the ion F⁻ at the chosen O's site, or within 2.5 Å of it. At −1, r²SCAN searched for a form that traps two further electrons on metals, of which one lies within 4.2 Å of that site or of the ion. Where there is none, or the level (+1/−1) lies over the conduction edge, it's a shallow donor as far as this search shows, and any such trap is at most metastable. Its starts had the ion at or beside its site, so that form and level are for an ion that has had no time to diffuse away. Parting into a neutral vacancy and a distant ion is often lower, and is estimated apart, where both were calculated. That adds the vacancy's formation energy to that of the added ion that is its cell's lowest in r²SCAN, with no interaction or barrier. Charge 0 wasn't searched, since all three traps of one electron that we tested gave it to the band in a larger cell. A formation energy has the Fermi level at the same method's conduction edge, counts F from ½F₂ and O from ½O₂ at rest, and has Kumagai and Oba's correction for a charge's images. A level (q/q′) is the Fermi level at which those charges' lowest forms tie. Unless they say otherwise, levels are counted from the same method's conduction edge in the perfect cell, with its atoms at rest, so a positive one is in the band. The valence edge is that cell's highest filled level, and a level under it means that the holes would rather be in the band. Two charges' forms may lie at different places, and what is calculated from both then includes the energy of that move. A site that has no such form, as one that traps nothing, has no value. At 30 sites of ten such defects in three compositions, r²SCAN's search was repeated with up to twice the starts and other random shakes. Of their 55 forms, 51 kept their energy within 0.05 eV. The other four differed by 0.3 to 0.5 eV (20 to 35% of r²SCAN's mean gap), two each way, so a search can miss a lower form. The two that fell were among the five traps beside F or Cl, so the level (+1/−1) may well be too high, there by 0.15 eV. In cells four times as large, relaxed again in r²SCAN at the lower cutoff and with no new search, 55 formation energies moved by 0.13 eV, and 39 levels by 0.12 (root mean squares; both about 9% of that gap). Those of charged added O, of two holes and of two trapped electrons moved by up to 0.5. At the same structures, 16 r²SCAN levels differed in VASP by 0.04 eV, and 47 formation energies by 0.08 (root mean squares; 3 and 6% of that gap). From each method's conduction edge, 27 two-electron levels of added O, and of N, F or Cl in an O's place, lay on average 0.60 eV higher in r²SCAN than in the RPA with G₀W₀'s edge, and 0.42 higher in HSE06 (20 and 14% of G₀W₀'s gap). DD-PBE0's and HISS's differed from the RPA's by 2 and 4% of it (root mean squares). No energy or level of this defect in an amorphous film was compared with a measurement, so those and their trends with composition are unchecked. In crystals, the enthalpies of making ZnF₂ and GaF₃ from their metals' oxides and F₂, with O₂ given off, were compared with measured ones, at 298 K and with r²SCAN's harmonic modes. HSE06's were 2.5% off (0.05 eV for each F; a root mean square), within our bar of 0.2 eV, r²SCAN's and DD-PBE0's 3%, and HISS's 6%. In crystalline In₂O₃ and ZnO, r²SCAN's search found no form that traps further electrons. That agrees with measured films of In₂O₃ and (Mg,Zn)O, in which F is a shallow donor, though most of their F gives no carrier. HSE06's gap of amorphous InGaZnO₄ is 21% under measured ones, and DD-PBE0's and HISS's are 8 to 9% over."], "members": [{"member": "cell 1, site 108 (In2GaZn)", "note": "A form of it settled lower while its hops were searched.", "r²SCAN": 0.96, "HSE06": 0.93, "DD-PBE0": 0.61, "HISS": 0.75, "HSE06, relaxed": 0.9}, {"member": "cell 1, site 163 (In2Zn)", "r²SCAN": 0.65, "HSE06": 0.49, "DD-PBE0": 0.17, "HISS": 0.21, "HSE06, relaxed": 0.46}, {"member": "cell 2, site 151 (GaZn2)", "note": "A form of it settled lower while its hops were searched.", "HSE06": 1.09, "DD-PBE0": 0.77, "HISS": 0.85}, {"member": "cell 3, site 114 (In3Zn)", "r²SCAN": 1.13, "HSE06": 0.98, "DD-PBE0": 0.66, "HISS": 0.69, "HSE06, relaxed": 0.94}, {"member": "cell 3, site 164 (In3Ga)", "note": "The bare vacancy is shallow in r²SCAN.", "r²SCAN": 1.23, "DD-PBE0": 0.73, "HISS": 0.74, "HSE06, relaxed": 1.0}, {"member": "cell 4, site 110 (In3Zn)", "HSE06": 0.75, "DD-PBE0": 0.42, "HISS": 0.35, "HSE06, relaxed": 0.71}, {"member": "cell 4, site 84 (In2Zn2)", "r²SCAN": 1.52, "HSE06": 1.36, "HISS": 1.08, "HSE06, relaxed": 1.32}, {"member": "cell 5, site 83 (InGaZn)", "r²SCAN": 0.86, "HSE06": 0.7, "DD-PBE0": 0.38, "HISS": 0.36, "HSE06, relaxed": 0.64}, {"member": "cell 5, site 89 (In2Zn2)", "r²SCAN": 0.75, "HSE06": 0.64, "DD-PBE0": 0.32, "HISS": 0.38}, {"member": "cell 6, site 122 (In2Zn2)", "r²SCAN": 0.94, "HSE06": 0.8, "DD-PBE0": 0.48}]}, {"quantity": "the energy of filling the same site's vacancy from ½F₂, from charge 0 to +1, with electrons at the conduction edge, in eV", "methods_and_checks": ["Plane-wave PAW DFT in our DFT code, in periodic amorphous cells of about 72 metal atoms that a learned potential quenched and r²SCAN relaxed. r²SCAN found the structures, and the hybrids are single points there. DD-PBE0 has 1/ε∞ of exact exchange, and HISS is a double range-separated hybrid. Each site is an O that was chosen at random, apart from its cell's others. \"HSE06, relaxed\" is no single point, but has each structure converged again in HSE06. At each charge DFT relaxed starting structures about the site. Where a first round of those gave a form of the wanted sort, with an even number of electrons, a learned potential proposed more. The lowest form of that sort was taken, which needn't be the lowest in the cell. Where hops were searched, it then settled, step by step, into any lower minimum that it reaches with its charge kept, either over less than 0.2 eV or, if that minimum is no hop away, by a way no higher than its lowest hop. The film wasn't annealed about it. At +1 it's the ion F⁻ at the chosen O's site, or within 2.5 Å of it. At −1, r²SCAN searched for a form that traps two further electrons on metals, of which one lies within 4.2 Å of that site or of the ion. Where there is none, or the level (+1/−1) lies over the conduction edge, it's a shallow donor as far as this search shows, and any such trap is at most metastable. Its starts had the ion at or beside its site, so that form and level are for an ion that has had no time to diffuse away. Parting into a neutral vacancy and a distant ion is often lower, and is estimated apart, where both were calculated. That adds the vacancy's formation energy to that of the added ion that is its cell's lowest in r²SCAN, with no interaction or barrier. Charge 0 wasn't searched, since all three traps of one electron that we tested gave it to the band in a larger cell. A formation energy has the Fermi level at the same method's conduction edge, counts F from ½F₂ and O from ½O₂ at rest, and has Kumagai and Oba's correction for a charge's images. A level (q/q′) is the Fermi level at which those charges' lowest forms tie. Unless they say otherwise, levels are counted from the same method's conduction edge in the perfect cell, with its atoms at rest, so a positive one is in the band. The valence edge is that cell's highest filled level, and a level under it means that the holes would rather be in the band. Two charges' forms may lie at different places, and what is calculated from both then includes the energy of that move. A site that has no such form, as one that traps nothing, has no value. At 30 sites of ten such defects in three compositions, r²SCAN's search was repeated with up to twice the starts and other random shakes. Of their 55 forms, 51 kept their energy within 0.05 eV. The other four differed by 0.3 to 0.5 eV (20 to 35% of r²SCAN's mean gap), two each way, so a search can miss a lower form. The two that fell were among the five traps beside F or Cl, so the level (+1/−1) may well be too high, there by 0.15 eV. In cells four times as large, relaxed again in r²SCAN at the lower cutoff and with no new search, 55 formation energies moved by 0.13 eV, and 39 levels by 0.12 (root mean squares; both about 9% of that gap). Those of charged added O, of two holes and of two trapped electrons moved by up to 0.5. At the same structures, 16 r²SCAN levels differed in VASP by 0.04 eV, and 47 formation energies by 0.08 (root mean squares; 3 and 6% of that gap). From each method's conduction edge, 27 two-electron levels of added O, and of N, F or Cl in an O's place, lay on average 0.60 eV higher in r²SCAN than in the RPA with G₀W₀'s edge, and 0.42 higher in HSE06 (20 and 14% of G₀W₀'s gap). DD-PBE0's and HISS's differed from the RPA's by 2 and 4% of it (root mean squares). No energy or level of this defect in an amorphous film was compared with a measurement, so those and their trends with composition are unchecked. In crystals, the enthalpies of making ZnF₂ and GaF₃ from their metals' oxides and F₂, with O₂ given off, were compared with measured ones, at 298 K and with r²SCAN's harmonic modes. HSE06's were 2.5% off (0.05 eV for each F; a root mean square), within our bar of 0.2 eV, r²SCAN's and DD-PBE0's 3%, and HISS's 6%. In crystalline In₂O₃ and ZnO, r²SCAN's search found no form that traps further electrons. That agrees with measured films of In₂O₃ and (Mg,Zn)O, in which F is a shallow donor, though most of their F gives no carrier. HSE06's gap of amorphous InGaZnO₄ is 21% under measured ones, and DD-PBE0's and HISS's are 8 to 9% over."], "members": [{"member": "cell 1, site 108 (In2GaZn)", "r²SCAN": -5.5, "HSE06": -5.29, "DD-PBE0": -5.0, "HISS": -5.56, "HSE06, relaxed": -5.24}, {"member": "cell 1, site 163 (In2Zn)", "r²SCAN": -4.88, "HSE06": -4.41, "DD-PBE0": -4.12, "HISS": -4.47, "HSE06, relaxed": -4.37}, {"member": "cell 2, site 151 (GaZn2)", "r²SCAN": -5.17, "HSE06": -4.91, "DD-PBE0": -4.61, "HISS": -5.04, "HSE06, relaxed": -4.87}, {"member": "cell 3, site 114 (In3Zn)", "r²SCAN": -4.9, "HSE06": -4.52, "DD-PBE0": -4.24, "HISS": -4.68, "HSE06, relaxed": -4.48}, {"member": "cell 3, site 164 (In3Ga)", "note": "The bare vacancy is shallow in r²SCAN.", "r²SCAN": -5.11, "HSE06": -4.66, "DD-PBE0": -4.38, "HISS": -4.78, "HSE06, relaxed": -4.61}, {"member": "cell 4, site 110 (In3Zn)", "r²SCAN": -4.83, "HSE06": -4.33, "DD-PBE0": -4.02, "HISS": -4.32, "HSE06, relaxed": -4.29}, {"member": "cell 4, site 84 (In2Zn2)", "r²SCAN": -5.9, "HSE06": -5.56, "DD-PBE0": -5.28, "HISS": -5.77, "HSE06, relaxed": -5.51}, {"member": "cell 5, site 83 (InGaZn)", "r²SCAN": -4.91, "HSE06": -4.53, "DD-PBE0": -4.24, "HISS": -4.59, "HSE06, relaxed": -4.45}, {"member": "cell 5, site 89 (In2Zn2)", "r²SCAN": -4.69, "HSE06": -4.41, "DD-PBE0": -4.12, "HISS": -4.63}, {"member": "cell 6, site 122 (In2Zn2)", "r²SCAN": -4.74, "HSE06": -4.36, "DD-PBE0": -4.07, "HISS": -4.55}], "agreement": {"margin": 0.05, "all methods": {"on_each_member's_sign": {"agree": 10, "disagree": 0}, "on_each_pair's_order": {"agree": 33, "disagree": 4, "too_close_to_tell": 8}}, "HSE06 against r²SCAN": {"on_each_member's_sign": {"agree": 10, "disagree": 0}, "on_each_pair's_order": {"agree": 36, "disagree": 1, "too_close_to_tell": 8}, "mean_difference": 0.365, "mean_absolute_difference_as_percent_of_the_mean_size": 7.2, "mean_absolute_difference_in_changes_between_members_as_percent_of_their_mean_size": 27.1}, "DD-PBE0 against r²SCAN": {"on_each_member's_sign": {"agree": 10, "disagree": 0}, "on_each_pair's_order": {"agree": 36, "disagree": 1, "too_close_to_tell": 8}, "mean_difference": 0.655, "mean_absolute_difference_as_percent_of_the_mean_size": 12.9, "mean_absolute_difference_in_changes_between_members_as_percent_of_their_mean_size": 27.7}, "HISS against r²SCAN": {"on_each_member's_sign": {"agree": 10, "disagree": 0}, "on_each_pair's_order": {"agree": 33, "disagree": 4, "too_close_to_tell": 8}, "mean_difference": 0.224, "mean_absolute_difference_as_percent_of_the_mean_size": 4.7, "mean_absolute_difference_in_changes_between_members_as_percent_of_their_mean_size": 49.3}, "HSE06, relaxed against r²SCAN": {"on_each_member's_sign": {"agree": 8, "disagree": 0}, "on_each_pair's_order": {"agree": 24, "disagree": 0, "too_close_to_tell": 4}, "mean_difference": 0.422, "mean_absolute_difference_as_percent_of_the_mean_size": 8.2, "mean_absolute_difference_in_changes_between_members_as_percent_of_their_mean_size": 29.1}}}, {"quantity": "the energy of filling the same site's vacancy from ½F₂, from charge +2 to +1, with electrons at the conduction edge, in eV", "methods_and_checks": ["Plane-wave PAW DFT in our DFT code, in periodic amorphous cells of about 72 metal atoms that a learned potential quenched and r²SCAN relaxed. r²SCAN found the structures, and the hybrids are single points there. DD-PBE0 has 1/ε∞ of exact exchange, and HISS is a double range-separated hybrid. Each site is an O that was chosen at random, apart from its cell's others. \"HSE06, relaxed\" is no single point, but has each structure converged again in HSE06. At each charge DFT relaxed starting structures about the site. Where a first round of those gave a form of the wanted sort, with an even number of electrons, a learned potential proposed more. The lowest form of that sort was taken, which needn't be the lowest in the cell. Where hops were searched, it then settled, step by step, into any lower minimum that it reaches with its charge kept, either over less than 0.2 eV or, if that minimum is no hop away, by a way no higher than its lowest hop. The film wasn't annealed about it. At +1 it's the ion F⁻ at the chosen O's site, or within 2.5 Å of it. At −1, r²SCAN searched for a form that traps two further electrons on metals, of which one lies within 4.2 Å of that site or of the ion. Where there is none, or the level (+1/−1) lies over the conduction edge, it's a shallow donor as far as this search shows, and any such trap is at most metastable. Its starts had the ion at or beside its site, so that form and level are for an ion that has had no time to diffuse away. Parting into a neutral vacancy and a distant ion is often lower, and is estimated apart, where both were calculated. That adds the vacancy's formation energy to that of the added ion that is its cell's lowest in r²SCAN, with no interaction or barrier. Charge 0 wasn't searched, since all three traps of one electron that we tested gave it to the band in a larger cell. A formation energy has the Fermi level at the same method's conduction edge, counts F from ½F₂ and O from ½O₂ at rest, and has Kumagai and Oba's correction for a charge's images. A level (q/q′) is the Fermi level at which those charges' lowest forms tie. Unless they say otherwise, levels are counted from the same method's conduction edge in the perfect cell, with its atoms at rest, so a positive one is in the band. The valence edge is that cell's highest filled level, and a level under it means that the holes would rather be in the band. Two charges' forms may lie at different places, and what is calculated from both then includes the energy of that move. A site that has no such form, as one that traps nothing, has no value. At 30 sites of ten such defects in three compositions, r²SCAN's search was repeated with up to twice the starts and other random shakes. Of their 55 forms, 51 kept their energy within 0.05 eV. The other four differed by 0.3 to 0.5 eV (20 to 35% of r²SCAN's mean gap), two each way, so a search can miss a lower form. The two that fell were among the five traps beside F or Cl, so the level (+1/−1) may well be too high, there by 0.15 eV. In cells four times as large, relaxed again in r²SCAN at the lower cutoff and with no new search, 55 formation energies moved by 0.13 eV, and 39 levels by 0.12 (root mean squares; both about 9% of that gap). Those of charged added O, of two holes and of two trapped electrons moved by up to 0.5. At the same structures, 16 r²SCAN levels differed in VASP by 0.04 eV, and 47 formation energies by 0.08 (root mean squares; 3 and 6% of that gap). From each method's conduction edge, 27 two-electron levels of added O, and of N, F or Cl in an O's place, lay on average 0.60 eV higher in r²SCAN than in the RPA with G₀W₀'s edge, and 0.42 higher in HSE06 (20 and 14% of G₀W₀'s gap). DD-PBE0's and HISS's differed from the RPA's by 2 and 4% of it (root mean squares). No energy or level of this defect in an amorphous film was compared with a measurement, so those and their trends with composition are unchecked. In crystals, the enthalpies of making ZnF₂ and GaF₃ from their metals' oxides and F₂, with O₂ given off, were compared with measured ones, at 298 K and with r²SCAN's harmonic modes. HSE06's were 2.5% off (0.05 eV for each F; a root mean square), within our bar of 0.2 eV, r²SCAN's and DD-PBE0's 3%, and HISS's 6%. In crystalline In₂O₃ and ZnO, r²SCAN's search found no form that traps further electrons. That agrees with measured films of In₂O₃ and (Mg,Zn)O, in which F is a shallow donor, though most of their F gives no carrier. HSE06's gap of amorphous InGaZnO₄ is 21% under measured ones, and DD-PBE0's and HISS's are 8 to 9% over."], "members": [{"member": "cell 1, site 108 (In2GaZn)", "r²SCAN": -4.76, "HSE06": -4.74, "DD-PBE0": -5.09, "HISS": -5.5}, {"member": "cell 1, site 163 (In2Zn)", "r²SCAN": -4.43, "HSE06": -4.45, "DD-PBE0": -4.8, "HISS": -5.31, "HSE06, relaxed": -4.45}, {"member": "cell 2, site 151 (GaZn2)", "r²SCAN": -4.65, "HSE06": -4.66, "DD-PBE0": -5.0, "HISS": -5.34, "HSE06, relaxed": -4.69}, {"member": "cell 3, site 164 (In3Ga)", "r²SCAN": -3.82, "HSE06": -3.78, "DD-PBE0": -4.13, "HISS": -4.53, "HSE06, relaxed": -3.81}, {"member": "cell 4, site 110 (In3Zn)", "r²SCAN": -3.82, "HSE06": -3.89, "DD-PBE0": -4.25, "HISS": -4.77, "HSE06, relaxed": -3.87}, {"member": "cell 4, site 84 (In2Zn2)", "r²SCAN": -4.39, "HSE06": -4.37, "DD-PBE0": -4.71, "HISS": -5.04, "HSE06, relaxed": -4.4}, {"member": "cell 5, site 83 (InGaZn)", "r²SCAN": -3.84, "HSE06": -3.83, "DD-PBE0": -4.19, "HISS": -4.6, "HSE06, relaxed": -3.91}, {"member": "cell 5, site 89 (In2Zn2)", "r²SCAN": -3.55, "HSE06": -3.76, "DD-PBE0": -4.1, "HISS": -4.67, "HSE06, relaxed": -3.8}, {"member": "cell 6, site 122 (In2Zn2)", "r²SCAN": -4.52, "HSE06": -4.45, "DD-PBE0": -4.79, "HISS": -5.21, "HSE06, relaxed": -4.48}], "agreement": {"margin": 0.05, "all methods": {"on_each_member's_sign": {"agree": 9, "disagree": 0}, "on_each_pair's_order": {"agree": 28, "disagree": 3, "too_close_to_tell": 5}}, "HSE06 against r²SCAN": {"on_each_member's_sign": {"agree": 9, "disagree": 0}, "on_each_pair's_order": {"agree": 30, "disagree": 0, "too_close_to_tell": 6}, "mean_difference": -0.0167, "mean_absolute_difference_as_percent_of_the_mean_size": 1.2, "mean_absolute_difference_in_changes_between_members_as_percent_of_their_mean_size": 16.7}, "DD-PBE0 against r²SCAN": {"on_each_member's_sign": {"agree": 9, "disagree": 0}, "on_each_pair's_order": {"agree": 30, "disagree": 0, "too_close_to_tell": 6}, "mean_difference": -0.364, "mean_absolute_difference_as_percent_of_the_mean_size": 8.7, "mean_absolute_difference_in_changes_between_members_as_percent_of_their_mean_size": 17.2}, "HISS against r²SCAN": {"on_each_member's_sign": {"agree": 9, "disagree": 0}, "on_each_pair's_order": {"agree": 28, "disagree": 3, "too_close_to_tell": 5}, "mean_difference": -0.799, "mean_absolute_difference_as_percent_of_the_mean_size": 19.0, "mean_absolute_difference_in_changes_between_members_as_percent_of_their_mean_size": 33.2}, "HSE06, relaxed against r²SCAN": {"on_each_member's_sign": {"agree": 8, "disagree": 0}, "on_each_pair's_order": {"agree": 22, "disagree": 0, "too_close_to_tell": 6}, "mean_difference": -0.0488, "mean_absolute_difference_as_percent_of_the_mean_size": 1.5, "mean_absolute_difference_in_changes_between_members_as_percent_of_their_mean_size": 18.9}}}, {"quantity": "the barrier of the lowest hop found at charge +1 (F moves to another place), in eV", "methods_and_checks": ["Plane-wave PAW DFT in our DFT code, in periodic amorphous cells of about 72 metal atoms that a learned potential quenched and r²SCAN relaxed. r²SCAN found the structures, and the hybrids are single points there. DD-PBE0 has 1/ε∞ of exact exchange, and HISS is a double range-separated hybrid. Each site is an O that was chosen at random, apart from its cell's others. \"HSE06, relaxed\" is no single point, but has each structure converged again in HSE06. At each charge DFT relaxed starting structures about the site. Where a first round of those gave a form of the wanted sort, with an even number of electrons, a learned potential proposed more. The lowest form of that sort was taken, which needn't be the lowest in the cell. Where hops were searched, it then settled, step by step, into any lower minimum that it reaches with its charge kept, either over less than 0.2 eV or, if that minimum is no hop away, by a way no higher than its lowest hop. The film wasn't annealed about it. At +1 it's the ion F⁻ at the chosen O's site, or within 2.5 Å of it. At −1, r²SCAN searched for a form that traps two further electrons on metals, of which one lies within 4.2 Å of that site or of the ion. Where there is none, or the level (+1/−1) lies over the conduction edge, it's a shallow donor as far as this search shows, and any such trap is at most metastable. Its starts had the ion at or beside its site, so that form and level are for an ion that has had no time to diffuse away. Parting into a neutral vacancy and a distant ion is often lower, and is estimated apart, where both were calculated. That adds the vacancy's formation energy to that of the added ion that is its cell's lowest in r²SCAN, with no interaction or barrier. Charge 0 wasn't searched, since all three traps of one electron that we tested gave it to the band in a larger cell. A hop moves the defect by over 1.5 Å, or changes which anions are bonded to each other. It keeps its charge all the way, and in r²SCAN has a barrier back of at least 0.15 eV. Ways on which the charge leaves for a band weren't aimed at, and don't count. A move of under 2.5 Å counts only if the ion both loses a metal and gains one. Changing places with an O was hardly searched. A hop may only cross the void that it's in, and leaving that can take several times as much, so the lowest doesn't show how mobile it is. Its hops were aimed at places between the film's atoms. Most leave its own site vacant, though an O may move in. Those by way of a second vacancy, which may be far lower, weren't searched. A hop's barrier is r²SCAN's highest saddle over the start, with no zero-point energy or correction for images. Where it has several, those within 0.1 eV of that one were tested too, and some lower ones, as where its prefactor is large. Its rate adds the waiting time over any of them that lengthens the wait by a quarter or more in some method. An untested one may still be the slowest. A rate is along that one way, and counts no time in any minimum but the start. A hop's end may fall further. A single hop may be undone, so these aren't the activation energies of diffusion. A hop is a site's lowest of its sort in r²SCAN, even where the defect would sooner ionise. A site has no value where none of that sort was converged, and may have none where its search suggests a lower one, so those that have one needn't be typical. Nor has it one in a method in which the hop is shallow, with a filled level at its start or a counted saddle over the conduction edge or within 0.3 eV of it. Of a site's hops that end with the same sort of bonds among anions, only the lowest counts, and none does where a lower way was left unjoined. At 14 sites of seven such defects in two compositions, r²SCAN's search was repeated with about twice the starts and paths. Two, of F and Cl in an O's place, found lower starts and hadn't ended. Of the others' 14 lowest barriers, eight stayed within 0.05 eV, and six fell, by 3 to 23%, so a lower hop is often missed. Converged again in cells four times as large, in r²SCAN at the lower cutoff, 13 barriers moved by 0.06 eV (root mean square; 4% of their mean), and one of them by about 20%. Another, which moves 26 atoms, didn't converge there. At the same structures, 94 r²SCAN barriers, none of them O₂'s, differed in VASP by 0.05 eV (root mean square; 4% of their mean), and the oxide ion's by 9%. Against the RPA at the same structures, 131 barriers of F, Cl, N₂ and the oxide ion differed by 8% in r²SCAN, 4% in HSE06, 5% in DD-PBE0 and 14% in HISS (root mean squares, over their mean of 1.3 eV). These defects' prefactors weren't tested, and nor was the harmonic approximation. We know of no measured barrier or rate that is surely this defect's, so these values are unchecked."], "members": [{"member": "cell 1, site 108 (In2GaZn)", "note": "Its own metals are In2Zn. It starts from a lower form than the first search's, into which it settled.", "r²SCAN": 0.75, "HSE06": 0.93, "DD-PBE0": 0.93, "HISS": 1.11, "HSE06, relaxed": 0.93}, {"member": "cell 1, site 163 (In2Zn)", "r²SCAN": 1.42, "HSE06": 1.4, "DD-PBE0": 1.42, "HISS": 1.53, "HSE06, relaxed": 1.4}, {"member": "cell 2, site 94 (In3Zn)", "note": "Its own metals are In2.", "r²SCAN": 1.55, "HSE06": 1.65, "HISS": 1.88, "HSE06, relaxed": 1.65}, {"member": "cell 3, site 114 (In3Zn)", "note": "Its own metals are In2Zn.", "r²SCAN": 1.53, "HSE06": 1.73, "DD-PBE0": 1.74, "HISS": 1.94, "HSE06, relaxed": 1.72}, {"member": "cell 3, site 164 (In3Ga)", "r²SCAN": 1.45, "HSE06": 1.35, "DD-PBE0": 1.36, "HISS": 1.38, "HSE06, relaxed": 1.34}, {"member": "cell 4, site 110 (In3Zn)", "note": "Its own metals are In3.", "r²SCAN": 1.85, "HSE06": 2.04, "DD-PBE0": 2.05, "HISS": 2.34, "HSE06, relaxed": 2.03}, {"member": "cell 4, site 84 (In2Zn2)", "note": "Its own metals are In2Zn.", "r²SCAN": 2.31, "HSE06": 2.3, "DD-PBE0": 2.3, "HISS": 2.27, "HSE06, relaxed": 2.3}, {"member": "cell 5, site 83 (InGaZn)", "r²SCAN": 0.49, "HSE06": 0.56, "DD-PBE0": 0.56, "HISS": 0.56}, {"member": "cell 5, site 89 (In2Zn2)", "r²SCAN": 0.45, "HSE06": 0.6, "DD-PBE0": 0.6, "HISS": 0.7, "HSE06, relaxed": 0.6}, {"member": "cell 6, site 122 (In2Zn2)", "note": "Its own metals are In2Zn.", "r²SCAN": 1.37, "HSE06": 1.4, "DD-PBE0": 1.4, "HISS": 1.48, "HSE06, relaxed": 1.4}, {"member": "cell 6, site 143 (In2Zn2)", "note": "Its own metals are InZn. It starts from a lower form than the first search's, into which it settled.", "HSE06": 1.03, "DD-PBE0": 1.04, "HISS": 1.19, "HSE06, relaxed": 1.03}]}]}